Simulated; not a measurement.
{"subject": "A step of wet etching: the Si–Ge bond of SiH–Ge at a corner of a ten-atom cage cut from silicon and capped with H, as on a (111) face, with Si elsewhere, attacked in water by HO₂⁻, as an oxidant, with 3 further water molecules", "context": "The cluster is a free molecule that stands for one site of SiGe, with no lattice to hold it. The etchant is met in the SC-1 clean. Clusters and etchants are crossed systematically, so this needn't be a workable etch, and one step's rate isn't a film's etch rate.", "cluster_smiles": "[SiH2]1[SiH]2[SiH2][SiH]3[SiH2][SiH]1[SiH2][SiH:1]([SiH2]2)[GeH2:2]3", "etchant_smiles": "[O-:3][OH:4]", "numbered_atoms": "1 is the centre, 2 leaves it, and 3 or an atom like it attacks, and parts from 4. Protons on N, O, S and halogens are free to move, so the names are of the starting forms.", "total_charge": -1, "method": {"search": "A learned potential (OrbMol-v2), with a correction for the solvent that we fitted to DFT, searched at random for the complexes, intermediates and saddles, with protons passing directly or by way of the other molecules. It kept only paths on which the named etchant breaks the named bond, though a water may bind the centre too, and which leave the cluster's other bonds whole. So an attack by another of the molecules, on another bond or on a capping group may be faster. Most of that search ran on a quicker network that we taught to copy the potential, which then refined the lowest. All structures are closed shells, so no path by way of radicals, or of the solid's own electrons and holes, was searched.", "structures_and_vibrations": "B3LYP-D4 in PySCF, in a C-PCM continuum of water with SMD's radii (but at least 2 Å for metals), then converged the lowest candidates, followed each saddle downhill to both its ends by relaxations in short steps, and gave the vibrations, by differences of its forces. Its basis is def2-SVP on H to F, and def2-TZVP on heavier atoms without the main groups' f functions, with diffuse functions on N, chalcogens and halogens. Every structure, vibration and energy here is from DFT or beyond. ", "energies": "Final energies are single points by PySCF, in the def2-TZVPD basis with density fitting, in SMD's continuum of water at 25 °C, with SMD18's radii for Br and I and at least 2 Å for each metal. Elements past Kr have def2's scalar-relativistic core potentials, and there is no other relativity, no spin–orbit coupling and no counterpoise correction. The second continuum is C-PCM, with 1.2 times the van der Waals radii (1.32 Å for H, and at least 2.4 Å for metals) and no surface tensions. The values in a vacuum are on the same structures. There most ions with two or more negative charges don't bind their last electrons, which only the basis holds in.", "charges_and_bond_orders": "Charges, Wiberg's bond orders (both in intrinsic atomic orbitals) and frontier levels are ωB97M-V's in SMD. Atoms are numbered by their lines in that point's own structure, and angles are in degrees.", "free_energies": "A free energy adds to each method's energy the zero-point and thermal terms of a rigid rotor and harmonic oscillator, with Grimme's free-rotor entropy for soft modes, at 1 mol/L. Each state is the lowest arrangement that was found for it, with no symmetry number or entropy of conformers, so values are for one bond. Changes of conformer and of hydrogen bonds, the moves of protons away from an intermediate's centre or within the reactants' and products' complexes, and a metal's uptake of water are all taken to be fast.", "barriers_and_rates": "The barrier is the largest rise in free energy along the path, from the separate reactants, their complex, or any intermediate that is reached before that rise's top. B3LYP-D4, with estimated thermal terms, judges which minima off the path are so reached. But where such a minimum seemed deep enough to raise the barrier, and its way in lay within about 30 kJ/mol of that top, ωB97M-V at 25 °C settles it for all methods. Every method's barrier is along the path that is lowest by ωB97M-V, which needn't be its own lowest. Rates are Eyring's, with no tunnelling or recrossing. The continuum is that of pure water at 25 °C at every temperature, which is a rough stand-in for a hot or concentrated bath, and its own entropy is counted in the energy. Bringing molecules together costs a gas's entropy here, so a barrier from the separate reactants probably grows too fast with temperature, by roughly 15 kJ/mol in 100 K, and these rates give no reliable activation energy."}, "known_errors": "These calculations missed their check against measurements, in every method. On 31 measured rates of molecules in water, ωB97M-V's barriers are 13 kJ/mol (17%) off on average, which is over a hundredfold in rate. It orders 49 of 53 clearly different pairs of molecules' rates rightly, but its differences are about as far off as the measured ones are large. Against 19 etch rates of Si, Ge and their compounds, each taken as one site's barrier, it's 27 kJ/mol (30%) off, and orders only 16 of 21 clear pairs rightly, so it doesn't predict selectivities. Its 22 activation energies are 30 kJ/mol (51%) too low on average. No molecule tested an oxidation, fluoride's attack on Si, or any bond of Si or Ge but Si–O, and nothing tested HfO₂, ZrO₂, a low-k film or any III–V compound but AlN. For bonds of Ge, ωB97M-V rightly makes SiGe slower than Si in TMAH, but with a barrier 40 kJ/mol (46%) too high. That of Ge in H₂O₂ is 57 (83%) too high, which wrongly makes it slower than Si there, though it really etches far faster. In our oxidations by peroxides, ωB97M-V is on average 14 kJ/mol (about 12% of the barrier) above CCSD(T) at 100 highest saddles whose O–O is over 1.7 Å, by up to 49, but on average level with it at 292 shorter ones. So a barrier with a long O–O is probably too high, and its choice between two mechanisms with unlike O–O lengths is unreliable. The products' complex is the lowest oxidised form that was found, which may lie further steps beyond the last saddle. In our own tests, three new searches in place of the one, with an earlier and less thorough way of following them up, moved 102 barriers by 4 kJ/mol (6%) on average, 13 of them by over 10, and by at most 26. Converging and vibrating the structures again in a triple-zeta basis on every atom moved 21 smaller cases' barriers by 1.2 kJ/mol (1.4%) on average, and by at most 4. The forces leave out the grid's response. Adding it, on a finer grid, moved 34 structures' free energies by 0.3 kJ/mol on average (0.4% of a typical barrier), and by at most 3.", "separate_reactants": {"about": "The zero of every level is the cluster alone at 1 mol/L, and the etchant together with its waters at 1 mol/L, each in the continuum. The etchant's waters are arranged as in a further search, for forms with fewer hydrogen bonds, whose softer vibrations lower the free energy. ", "cluster": {"centre": "Si8", "centre's_charge": 0.07, "centre's_neighbours": [{"atoms": "Si8–Ge10", "group": "GeH₂(Si), which leaves", "length_ang": 2.396, "bond_order": 0.99, "charge": 0.1}, {"atoms": "Si8–Si7", "group": "SiH₂(Si)", "length_ang": 2.346, "bond_order": 0.99, "charge": 0.24, "angle_from_the_leaving_atom": 109}, {"atoms": "Si8–Si9", "group": "SiH₂(Si)", "length_ang": 2.346, "bond_order": 0.99, "charge": 0.24, "angle_from_the_leaving_atom": 109}, {"atoms": "Si8–H22", "group": "H", "length_ang": 1.492, "bond_order": 0.96, "charge": -0.08, "angle_from_the_leaving_atom": 110}], "highest_filled_eV": -9.347, "lowest_empty_eV": 0.428}, "etchant_with_its_waters": {"molecules": "HO₂⁻ + 3 H₂O", "highest_filled_eV": -8.871, "imaginary_modes_counted_as_real_per_cm": ["54i"]}}, "mechanism": "oxidation in several steps", "lowest_path_found": [{"point": "the reactants' complex", "molecules": "GeSi₉H₁₆ + HO₂⁻ + 3 H₂O", "free_energy_at_25_C_kJ_per_mol": {"ωB97M-V": 32.1, "PBE0-D3(BJ)": 32.7, "r²SCAN-D4": 32.4, "LC-ωPBE-D3(BJ)": 33.6, "ωB97M-V in C-PCM": 44.7}, "energy_without_thermal_terms_by_ωB97M-V_kJ_per_mol": -27.8, "centre": "Si8", "centre's_charge": 0.07, "centre's_neighbours": [{"atoms": "Si8–Ge10", "group": "GeH₂(Si), which leaves", "length_ang": 2.396, "bond_order": 0.99, "charge": 0.1}, {"atoms": "Si8–Si7", "group": "SiH₂(Si)", "length_ang": 2.347, "bond_order": 0.99, "charge": 0.24, "angle_from_the_leaving_atom": 107}, {"atoms": "Si8–Si9", "group": "SiH₂(Si)", "length_ang": 2.346, "bond_order": 0.99, "charge": 0.24, "angle_from_the_leaving_atom": 111}, {"atoms": "Si8–H27", "group": "H", "length_ang": 1.492, "bond_order": 0.96, "charge": -0.08, "angle_from_the_leaving_atom": 110}]}, {"point": "saddle 1", "what": "Between the two ends of its descents, Si8–O11 forms.", "unstable_mode_per_cm": "86i", "that_mode_mostly_changes": ["Si8–O11"], "free_energy_at_25_C_kJ_per_mol": {"ωB97M-V": 48.3, "PBE0-D3(BJ)": 51.6, "r²SCAN-D4": 47.1, "LC-ωPBE-D3(BJ)": 57.0, "ωB97M-V in C-PCM": 47.0}, "energy_without_thermal_terms_by_ωB97M-V_kJ_per_mol": -24.0, "centre": "Si8", "centre's_charge": 0.2, "centre's_neighbours": [{"atoms": "Si8–Ge10", "group": "GeH₂(Si), which leaves", "length_ang": 2.391, "bond_order": 0.98, "charge": 0.09}, {"atoms": "Si8–Si7", "group": "SiH₂(Si)", "length_ang": 2.344, "bond_order": 0.98, "charge": 0.23, "angle_from_the_leaving_atom": 118}, {"atoms": "Si8–Si9", "group": "SiH₂(Si)", "length_ang": 2.397, "bond_order": 0.9, "charge": 0.15, "angle_from_the_leaving_atom": 100}, {"atoms": "Si8–O11", "group": "O(O)", "length_ang": 2.469, "bond_order": 0.12, "charge": -0.54, "hydrogen_bonds_accepted": 2, "angle_from_the_leaving_atom": 84}, {"atoms": "Si8–H27", "group": "H", "length_ang": 1.486, "bond_order": 0.94, "charge": -0.1, "angle_from_the_leaving_atom": 116}]}, {"point": "intermediate 1", "what": "an adduct", "molecules": "GeSi₉H₁₇O₂⁻ + 3 H₂O", "free_energy_at_25_C_kJ_per_mol": {"ωB97M-V": 22.2, "PBE0-D3(BJ)": 28.6, "r²SCAN-D4": 22.7, "LC-ωPBE-D3(BJ)": 45.7, "ωB97M-V in C-PCM": 14.2}, "energy_without_thermal_terms_by_ωB97M-V_kJ_per_mol": -53.0, "centre": "Si8", "centre's_charge": 0.52, "centre's_neighbours": [{"atoms": "Si8–Ge10", "group": "GeH₂(Si), which leaves", "length_ang": 2.868, "bond_order": 0.43, "charge": -0.25}, {"atoms": "Si8–Si7", "group": "SiH₂(Si)", "length_ang": 2.348, "bond_order": 0.95, "charge": 0.2, "angle_from_the_leaving_atom": 84}, {"atoms": "Si8–Si9", "group": "SiH₂(Si)", "length_ang": 2.341, "bond_order": 0.96, "charge": 0.19, "angle_from_the_leaving_atom": 83}, {"atoms": "Si8–O11", "group": "O(O)", "length_ang": 1.797, "bond_order": 0.49, "charge": -0.55, "hydrogen_bonds_accepted": 1, "angle_from_the_leaving_atom": 175}, {"atoms": "Si8–H27", "group": "H", "length_ang": 1.488, "bond_order": 0.91, "charge": -0.14, "angle_from_the_leaving_atom": 81}]}, {"point": "saddle 2", "what": "Between the two ends of its descents, Ge10–O11 forms, Si8–Ge10 breaks and O11–O12 breaks.", "unstable_mode_per_cm": "441i", "that_mode_mostly_changes": ["O11–O12", "Ge10–O11"], "free_energy_at_25_C_kJ_per_mol": {"ωB97M-V": 74.4, "PBE0-D3(BJ)": 67.3, "r²SCAN-D4": 34.8, "LC-ωPBE-D3(BJ)": 113.3, "ωB97M-V in C-PCM": 64.7}, "energy_without_thermal_terms_by_ωB97M-V_kJ_per_mol": 5.7, "centre": "Si8", "centre's_charge": 0.56, "centre's_neighbours": [{"atoms": "Si8–Ge10", "group": "GeH₂(Si), which leaves", "length_ang": 2.87, "bond_order": 0.35, "charge": -0.15}, {"atoms": "Si8–Si7", "group": "SiH₂(Si)", "length_ang": 2.356, "bond_order": 0.95, "charge": 0.19, "angle_from_the_leaving_atom": 89}, {"atoms": "Si8–Si9", "group": "SiH₂(Si)", "length_ang": 2.353, "bond_order": 0.95, "charge": 0.17, "angle_from_the_leaving_atom": 90}, {"atoms": "Si8–O11", "group": "O(O)", "length_ang": 1.733, "bond_order": 0.63, "charge": -0.56, "hydrogen_bonds_accepted": 1, "angle_from_the_leaving_atom": 64}, {"atoms": "Si8–H27", "group": "H", "length_ang": 1.509, "bond_order": 0.81, "charge": -0.2, "angle_from_the_leaving_atom": 161}], "other_changing_bonds": [{"atoms": "Ge10–O11", "length_ang": 2.616, "bond_order": 0.18}, {"atoms": "O11–O12", "length_ang": 1.644, "bond_order": 0.82}]}, {"point": "the products' complex", "molecules": "GeSi₉H₁₇O₂⁻ + 3 H₂O", "free_energy_at_25_C_kJ_per_mol": {"ωB97M-V": -372.4, "PBE0-D3(BJ)": -355.5, "r²SCAN-D4": -371.8, "LC-ωPBE-D3(BJ)": -358.5, "ωB97M-V in C-PCM": -373.0}, "energy_without_thermal_terms_by_ωB97M-V_kJ_per_mol": -445.3, "centre": "Si8", "centre's_charge": 0.75, "centre's_neighbours": [{"atoms": "Si8–Ge10", "group": "GeH₂(O)(Si), which leaves", "length_ang": 4.802, "bond_order": 0, "charge": 0.68}, {"atoms": "Si8–Si7", "group": "SiH₂(Si)", "length_ang": 2.359, "bond_order": 0.93, "charge": 0.16}, {"atoms": "Si8–Si9", "group": "SiH₂(Si)", "length_ang": 2.367, "bond_order": 0.93, "charge": 0.15}, {"atoms": "Si8–O11", "group": "O", "length_ang": 1.616, "bond_order": 0.9, "charge": -1.01, "hydrogen_bonds_accepted": 3}, {"atoms": "Si8–H27", "group": "H", "length_ang": 1.504, "bond_order": 0.87, "charge": -0.18}]}], "barrier": {"at_25_C_kJ_per_mol": {"ωB97M-V": 74.4, "PBE0-D3(BJ)": 67.3, "r²SCAN-D4": 47.1, "LC-ωPBE-D3(BJ)": 113.3}, "range_over_the_methods_kJ_per_mol": 66.2, "that_range_as_percent_of_ωB97M-V's_barrier": 89, "by_ωB97M-V_it_runs": "from the separate reactants to saddle 2", "its_parts_by_ωB97M-V_kJ_per_mol": {"energy_in_a_vacuum": -95.4, "the_continuum": 101.2, "zero_point_energy": 7.2, "thermal_enthalpy": -1.9, "minus_T_times_entropy": 63.3}, "the_same_rise_by_the_structures'_B3LYP-D4_kJ_per_mol": 72.5}, "rates": [{"celsius": 25, "barrier_by_ωB97M-V_kJ_per_mol": 74.4, "log10_of_the_rate_per_second_with_1_mol_per_L_of_etchant": {"ωB97M-V": -0.2, "PBE0-D3(BJ)": 1.0, "r²SCAN-D4": 4.5, "LC-ωPBE-D3(BJ)": -7.1, "ωB97M-V in C-PCM": 1.5}, "log10_of_the_dilute_rate_constant_from_the_separate_reactants_by_ωB97M-V_L_per_mol_s": -0.2}, {"celsius": 80, "barrier_by_ωB97M-V_kJ_per_mol": 85.8, "log10_of_the_rate_per_second_with_1_mol_per_L_of_etchant": {"ωB97M-V": 0.2, "PBE0-D3(BJ)": 1.2, "r²SCAN-D4": 4.2, "LC-ωPBE-D3(BJ)": -5.6, "ωB97M-V in C-PCM": 1.6}}], "net_reaction": {"about": "That bond's reaction with the neutral reagent, between separate molecules in the continuum with no explicit water, each at 1 mol/L but for water, which is pure. The path's own products may differ from these, as by taking up water. Against eight measured equilibria, ωB97M-V's net reactions are 28 kJ/mol (109%) too favourable for the four in which HF replaces a borate's OH, and 6 (47%) off on average for the rest.", "smiles": "OO + [SiH2]1[SiH]2[SiH2][SiH]3[SiH2][SiH]1[SiH2][SiH]([SiH2]2)[GeH2]3 >> O + [O]1[GeH2][SiH]2[SiH2][SiH]3[SiH2][SiH]1[SiH2][SiH]([SiH2]3)[SiH2]2", "free_energy_at_25_C_kJ_per_mol": {"ωB97M-V": -392.1, "PBE0-D3(BJ)": -371.4, "r²SCAN-D4": -383.9, "LC-ωPBE-D3(BJ)": -384.3, "ωB97M-V in C-PCM": -390.8}, "energy_without_thermal_terms_by_ωB97M-V_kJ_per_mol": -405.0}, "starts_in_the_search": 8492, "series": ["MH–M′ in a ten-atom cage, as on a (111) face, in which what changes is the elements", "SiH–Ge at a corner of a ten-atom cage cut from silicon and capped with H, as on a (111) face, with Si elsewhere with each etchant"], "structures_ang": {"the separate cluster": ["Si -1.157 -1.137 -2.160", "Si 0.671 -2.024 -0.984", "Si 0.040 -2.414 1.244", "Si -0.646 -0.408 2.247", "Si -2.456 0.486 1.051", "Si -1.829 0.885 -1.177", "Si -0.043 2.409 -1.254", "Si 1.802 1.543 -0.092", "Si 2.450 -0.494 -1.059", "Ge 1.169 1.155 2.187", "H -0.777 -0.907 -3.582", "H -2.287 -2.108 -2.142", "H 1.094 -3.309 -1.613", "H 1.189 -2.989 1.999", "H -1.069 -3.408 1.279", "H -1.052 -0.662 3.660", "H -2.900 1.759 1.685", "H -3.605 -0.462 1.080", "H -2.992 1.444 -1.928", "H 0.325 2.670 -2.674", "H -0.459 3.704 -0.647", "H 2.934 2.512 -0.148", "H 3.623 -1.048 -0.326", "H 2.860 -0.278 -2.475", "H 0.742 2.484 2.850", "H 2.373 0.596 2.980"], "the reactants' complex": ["Si -3.410 -1.648 0.518", "Si -1.168 -1.979 -0.095", "Si -0.698 -0.606 -1.940", "Si -1.001 1.648 -1.367", "Si -3.240 1.961 -0.734", "Si -3.752 0.597 1.108", "Si -2.368 1.127 2.930", "Si -0.118 0.800 2.348", "Si 0.191 -1.446 1.743", "Ge 0.362 2.256 0.507", "O 3.540 -0.884 -1.125", "O 4.920 -1.147 -1.540", "O 2.407 -3.249 -1.257", "O 3.923 0.318 1.199", "O 2.943 1.299 -2.487", "H -3.756 -2.529 1.669", "H -4.304 -2.012 -0.617", "H -0.966 -3.408 -0.472", "H -1.637 -0.953 -3.045", "H 0.685 -0.847 -2.430", "H -0.681 2.520 -2.534", "H -3.470 3.390 -0.382", "H -4.147 1.620 -1.866", "H -5.180 0.801 1.495", "H -2.730 0.265 4.090", "H -2.584 2.545 3.333", "H 0.758 1.140 3.506", "H 1.619 -1.712 1.435", "H -0.198 -2.314 2.891", "H 0.032 3.711 0.917", "H 1.862 2.217 0.142", "H 4.837 -1.282 -2.498", "H 1.724 -3.180 -1.939", "H 2.818 -2.328 -1.211", "H 3.322 1.077 1.186", "H 3.761 -0.142 0.318", "H 3.150 0.468 -1.957", "H 2.552 1.904 -1.841"], "saddle 1": ["Si 0.115 -3.165 -2.227", "Si 0.631 -1.294 -3.540", "Si -1.384 -0.148 -3.903", "Si -2.184 0.653 -1.850", "Si -2.571 -1.138 -0.390", "Si -0.624 -2.421 -0.130", "Si 1.071 -1.147 0.884", "Si 1.418 0.872 -0.253", "Si 2.164 0.062 -2.382", "Ge -0.508 2.109 -0.944", "O 0.836 1.710 1.995", "O 0.979 3.158 2.103", "O -1.521 1.207 2.990", "O -0.184 0.191 5.243", "O 2.260 0.952 4.054", "H -0.934 -3.997 -2.881", "H 1.320 -4.025 -2.045", "H 1.181 -1.745 -4.854", "H -1.171 1.002 -4.827", "H -2.383 -1.054 -4.540", "H -3.452 1.414 -2.057", "H -3.677 -1.993 -0.908", "H -3.004 -0.615 0.939", "H -0.932 -3.595 0.741", "H 0.733 -0.992 2.322", "H 2.331 -1.944 0.814", "H 2.606 1.684 0.118", "H 3.420 -0.742 -2.251", "H 2.510 1.199 -3.291", "H -1.138 2.969 0.179", "H -0.102 3.095 -2.070", "H 0.244 3.490 1.557", "H -0.624 1.395 2.553", "H -1.945 0.541 2.430", "H 0.722 0.397 4.922", "H -0.754 0.491 4.498", "H 1.750 1.226 3.222", "H 2.800 0.196 3.780"], "intermediate 1": ["Si -1.113 -0.189 -2.151", "Si -0.282 -2.003 -0.922", "Si 1.681 -2.777 -1.950", "Si 3.281 -1.070 -1.860", "Si 2.458 0.629 -3.245", "Si 0.510 1.497 -2.266", "Si 0.910 2.379 -0.122", "Si 0.840 0.803 1.617", "Si 0.103 -1.400 1.320", "Ge 3.241 -0.181 0.396", "O -0.607 1.560 2.368", "O -0.850 1.013 3.698", "O -3.170 -0.374 3.668", "O -4.011 -0.535 1.065", "O -2.910 1.940 0.930", "H -2.364 0.338 -1.537", "H -1.459 -0.642 -3.531", "H -1.308 -3.091 -0.933", "H 1.372 -3.218 -3.342", "H 2.153 -3.988 -1.215", "H 4.566 -1.582 -2.439", "H 2.143 0.166 -4.628", "H 3.452 1.736 -3.381", "H -0.018 2.611 -3.113", "H -0.092 3.474 0.069", "H 2.243 3.046 -0.110", "H 1.776 1.010 2.754", "H -1.177 -1.662 2.043", "H 1.092 -2.358 1.893", "H 3.958 -1.349 1.192", "H 4.445 0.849 0.323", "H -1.711 0.519 3.596", "H -3.512 -0.506 2.748", "H -3.862 0.131 4.122", "H -3.608 0.353 0.884", "H -3.474 -1.165 0.561", "H -2.622 2.216 0.047", "H -2.076 1.821 1.449"], "saddle 2": ["Si 3.225 -0.327 2.108", "Si 1.831 -1.899 1.067", "Si 2.498 -2.181 -1.163", "Si 2.283 -0.140 -2.286", "Si 3.797 1.338 -1.289", "Si 3.132 1.697 0.929", "Si 0.952 2.570 1.032", "Si -0.843 1.073 0.731", "Si -0.405 -1.188 1.211", "Ge 0.017 0.688 -1.979", "O -2.015 1.412 -0.499", "O -3.415 2.044 0.087", "O -4.318 -0.003 1.749", "O -3.464 -0.531 -1.863", "O -4.322 -2.192 0.104", "H 2.788 -0.115 3.518", "H 4.628 -0.831 2.151", "H 1.954 -3.204 1.786", "H 1.638 -3.223 -1.795", "H 3.900 -2.691 -1.202", "H 2.672 -0.337 -3.719", "H 3.812 2.644 -2.010", "H 5.191 0.807 -1.315", "H 4.057 2.678 1.574", "H 0.844 3.664 0.021", "H 0.828 3.241 2.365", "H -1.693 1.452 1.919", "H -1.213 -2.036 0.286", "H -0.877 -1.531 2.590", "H 0.020 2.007 -2.839", "H -0.792 -0.291 -2.911", "H -3.724 1.300 0.662", "H -3.647 -0.140 2.434", "H -4.328 -0.843 1.226", "H -2.844 -0.925 -2.496", "H -4.021 -1.658 -0.677", "H -5.223 -2.473 -0.112", "H -2.922 0.144 -1.391"], "the products' complex": ["Si -3.104 1.567 1.785", "Si -2.448 1.977 -0.430", "Si -2.914 0.015 -1.625", "Si -1.892 -1.916 -0.763", "Si -1.725 -2.009 1.583", "Si -1.622 0.028 2.752", "Si 0.476 1.073 2.855", "Si 1.388 1.545 0.731", "Si -0.227 2.742 -0.518", "Ge 0.154 -2.229 -1.971", "O 1.942 0.222 -0.013", "O 0.946 -0.616 -2.262", "O 2.283 -2.032 1.345", "O 3.490 -0.741 -3.346", "O 4.452 0.163 -0.852", "H -3.090 2.829 2.577", "H -4.499 1.041 1.801", "H -3.328 3.042 -1.002", "H -2.528 0.157 -3.058", "H -4.392 -0.178 -1.585", "H -2.744 -3.080 -1.154", "H -0.591 -2.897 1.960", "H -2.973 -2.684 2.050", "H -2.082 -0.276 4.141", "H 0.256 2.351 3.598", "H 1.409 0.250 3.679", "H 2.481 2.549 0.968", "H -0.278 4.137 0.019", "H 0.182 2.853 -1.949", "H -0.130 -2.750 -3.396", "H 1.184 -3.149 -1.276", "H 1.305 -0.255 -1.389", "H 2.136 -1.187 0.829", "H 1.712 -2.682 0.911", "H 3.950 -0.427 -2.536", "H 2.543 -0.737 -3.066", "H 4.767 1.079 -0.887", "H 3.511 0.225 -0.505"]}, "run_times": ["search by a learned potential (OrbMol-v2) plus a model of solvation (38 atoms): 1,025 s on 32 vCPUs (Intel Xeon).", "convergence of saddles, with the descents to their ends, by B3LYP-D4 in C-PCM water, in PySCF, 2 runs (38 atoms): 2,774 to 3,231 s each on 32 vCPUs (AMD EPYC).", "relaxation of the lowest candidates by B3LYP-D4 in C-PCM water, in PySCF, 3 runs (38 atoms): 955 to 1,593 s each on 32 vCPUs (AMD EPYC).", "vibrations by B3LYP-D4 in C-PCM water, in PySCF, 12 runs (26 to 38 atoms): 820 to 2,644 s each on 32 vCPUs (AMD EPYC, Intel Xeon).", "search by a learned potential (OrbMol-v2) plus a model of solvation, 4 runs (12 to 27 atoms): 41 to 413 s each on 16 vCPUs (AMD EPYC).", "relaxation of the lowest candidates by B3LYP-D4 in C-PCM water, in PySCF, 2 runs (26 to 27 atoms): 74 to 143 s each on 16 vCPUs (AMD EPYC).", "relaxation of the lowest candidates by B3LYP-D4 in C-PCM water, in PySCF, 3 runs (3 to 12 atoms): 17 to 139 s each on 4 vCPUs (AMD EPYC).", "vibrations by B3LYP-D4 in C-PCM water, in PySCF, 3 runs (3 to 12 atoms): 7 to 170 s each on 4 vCPUs (AMD EPYC).", "search by a learned potential (OrbMol-v2) plus a model of solvation, 2 runs (3 to 4 atoms): 10 to 60 s each on 4 vCPUs (AMD EPYC).", "def2-TZVPD single points in PySCF, in four functionals in SMD water, and in ωB97M-V also in C-PCM and a vacuum, 5 runs (38 atoms): 924 to 1,210 s each on 16 vCPUs (AMD EPYC).", "def2-TZVPD single points in PySCF, in four functionals in SMD water, and in ωB97M-V also in C-PCM and a vacuum, 2 runs (26 to 27 atoms): 373 to 641 s each on 8 vCPUs (AMD EPYC).", "def2-TZVPD single points in PySCF, in four functionals in SMD water, and in ωB97M-V also in C-PCM and a vacuum, 3 runs (3 to 12 atoms): 18 to 158 s each on 4 vCPUs (AMD EPYC, Intel Xeon)."]}